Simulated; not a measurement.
{"material": "amorphous Si₀.₈Al₀.₂N₁.₂₇ on 4H-SiC", "family": "amorphous insulators on GaN and silicon carbide", "design": {"channel": "4H-SiC", "host": "Si", "guest": "Al", "share": 0.2, "nitrogen": 1}, "what": "one periodic stack of amorphous Si₀.₈Al₀.₂N₁.₂₇ and 4H-SiC(0001), with two interfaces", "formula": "Al12C120H24N84Si168", "method": "Quenched from the melt with the learned potential PET-MAD, and partly relaxed in r²SCAN with the channel's inner planes held. The barriers use this stack's line-up, HSE06 edges for the channel, and dielectric-dependent PBE0 edges for the vibrating glass. The channel is two mirrored halves, whose backs are capped with hydrogen and face each other across a gap.", "check_against_measurements": {"summary": "Barriers for holes were compared with 18 photoemission values from three groups, mostly of simple oxides on GaN. A change of insulator within one group's values was 0.63 eV off, against 1.03 eV for predicting no change, but among the metal oxides alone it was hardly better than predicting no change. Barriers for electrons failed the same check (1.6 eV off, no better than no change), and oxynitrides, the interface's own dipole and the other properties are unchecked.", "properties": {"barrier for holes": {"bar": "missed, with an error in a change of 0.63 eV, where 0.5 was allowed and predicting no change gives 1.03", "least_change_taken_as_resolved": "0.65 eV"}}, "failed": {"barrier for electrons": "an error in a change of 1.63 eV, against a bar of 0.50 and 1.60 for predicting no change"}}, "known_limit": "Against 12 measured cases on GaN and SiC, ten of this method's conduction edges were within about 0.8 eV, as often high as low. MgO's was about 3 eV too low, and that of an oxide of Al and Ti 1.5 eV too high. So a change in the barrier for electrons between insulators was no better than predicting none.", "caveats": ["By our own rule, a cell is partly crystallised if its cations' strongest Bragg peak is over half a perfect crystal's. Glassy ones have 0.15 to 0.4 of it, and some lie between.", "The hybrid's gaps of these glasses can miss those of real films by about 2 eV either way. Silica's is 9.9 eV against a measured 8.9 (Afanas'ev and Stesmans, 2000), and MgO's barriers on GaN are 2.3 eV for holes and 0.1 for electrons, against a measured 1.2 and 2.8 (Supardan and colleagues, 2019)."], "quench_ps": 13.8, "partly_crystallised": false, "strongest_bragg_peak_of_the_cations": 0.314, "barriers_ev": {"electrons": 0.224, "holes": 1.543}, "r2scan_gap_at_one_k_point_ev": 1.959, "largest_force_left_ev_angstrom": 0.049, "structure_from_learned_potential": {"lattice_angstrom": [[9.228, 5.328, 0.0], [-9.228, 5.328, 0.0], [0.0, 0.0, 47.337]], "sites_fractional": [["Si", 0.9884, 0.4882, 0.5794], ["Si", 0.161, 0.8248, 0.5777], ["Si", 0.0003, 0.9949, 0.5791], ["Si", 0.1618, 0.3279, 0.5799], ["Si", 0.3303, 0.6615, 0.582], ["Si", 0.3349, 0.1615, 0.5782], ["Si", 0.5029, 0.5023, 0.581], ["Si", 0.6638, 0.8293, 0.5794], ["Si", 0.4989, 0.9965, 0.5796], ["Si", 0.6635, 0.3301, 0.5787], ["Si", 0.8302, 0.6661, 0.5795], ["Si", 0.8272, 0.1612, 0.5805], ["C", 0.1622, 0.6577, 0.5667], ["C", 0.3304, 0.9937, 0.5657], ["C", 0.1669, 0.1639, 0.5658], ["C", 0.3318, 0.4971, 0.5677], ["C", 0.4956, 0.8283, 0.5664], ["C", 0.4974, 0.332, 0.5662], ["C", 0.6649, 0.6645, 0.5652], ["C", 0.8332, 0.9978, 0.5666], ["C", 0.6632, 0.1631, 0.565], ["C", 0.8296, 0.4982, 0.5656], ["C", 0.9977, 0.8291, 0.5649], ["C", 0.9957, 0.3272, 0.5661], ["Si", 0.166, 0.6646, 0.5262], ["Si", 0.3331, 0.999, 0.5257], ["Si", 0.1667, 0.1664, 0.5259], ["Si", 0.3334, 0.5001, 0.5268], ["Si", 0.4988, 0.832, 0.5264], ["Si", 0.4996, 0.3335, 0.5261], ["Si", 0.6662, 0.6661, 0.5259], ["Si", 0.8333, 0.9999, 0.5264], ["Si", 0.6661, 0.1658, 0.5259], ["Si", 0.8328, 0.5, 0.5259], ["Si", 0.9992, 0.8325, 0.5255], ["Si", 0.999, 0.3321, 0.5262], ["C", 0.1667, 0.5, 0.5125], ["C", 0.3333, 0.8333, 0.5125], ["C", 0.1667, 1.0, 0.5125], ["C", 0.3333, 0.3333, 0.5125], ["C", 0.5, 0.6667, 0.5125], ["C", 0.5, 0.1667, 0.5125], ["C", 0.6667, 0.5, 0.5125], ["C", 0.8333, 0.8333, 0.5125], ["C", 0.6667, 1.0, 0.5125], ["C", 0.8333, 0.3333, 0.5125], ["C", 0.0, 0.6667, 0.5125], ["C", 0.0, 0.1667, 0.5125], ["Si", 0.1667, 0.5, 0.4725], ["Si", 0.3333, 0.8333, 0.4725], ["Si", 0.1667, 1.0, 0.4725], ["Si", 0.3333, 0.3333, 0.4725], ["Si", 0.5, 0.6667, 0.4725], ["Si", 0.5, 0.1667, 0.4725], ["Si", 0.6667, 0.5, 0.4725], ["Si", 0.8333, 0.8333, 0.4725], ["Si", 0.6667, 1.0, 0.4725], ["Si", 0.8333, 0.3333, 0.4725], ["Si", 0.0, 0.6667, 0.4725], ["Si", 0.0, 0.1667, 0.4725], ["C", 0.1667, 0.6667, 0.4592], ["C", 0.3333, 0.0, 0.4592], ["C", 0.1667, 0.1667, 0.4592], ["C", 0.3333, 0.5, 0.4592], ["C", 0.5, 0.8333, 0.4592], ["C", 0.5, 0.3333, 0.4592], ["C", 0.6667, 0.6667, 0.4592], ["C", 0.8333, 0.0, 0.4592], ["C", 0.6667, 0.1667, 0.4592], ["C", 0.8333, 0.5, 0.4592], ["C", 0.0, 0.8333, 0.4592], ["C", 0.0, 0.3333, 0.4592], ["Si", 0.1667, 0.6667, 0.4193], ["Si", 0.3333, 0.0, 0.4193], ["Si", 0.1667, 0.1667, 0.4193], ["Si", 0.3333, 0.5, 0.4193], ["Si", 0.5, 0.8333, 0.4193], ["Si", 0.5, 0.3333, 0.4193], ["Si", 0.6667, 0.6667, 0.4193], ["Si", 0.8333, 0.0, 0.4193], ["Si", 0.6667, 0.1667, 0.4193], ["Si", 0.8333, 0.5, 0.4193], ["Si", 0.0, 0.8333, 0.4193], ["Si", 0.0, 0.3333, 0.4193], ["C", 1.0, 0.5, 0.4062], ["C", 0.1667, 0.8333, 0.4062], ["C", 0.0, 0.0, 0.4062], ["C", 0.1667, 0.3333, 0.4062], ["C", 0.3333, 0.6667, 0.4062], ["C", 0.3333, 0.1667, 0.4062], ["C", 0.5, 0.5, 0.4062], ["C", 0.6667, 0.8333, 0.4062], ["C", 0.5, 1.0, 0.4062], ["C", 0.6667, 0.3333, 0.4062], ["C", 0.8333, 0.6667, 0.4062], ["C", 0.8333, 0.1667, 0.4062], ["Si", 1.0, 0.5, 0.3662], ["Si", 0.1667, 0.8333, 0.3662], ["Si", 0.0, 0.0, 0.3662], ["Si", 0.1667, 0.3333, 0.3662], ["Si", 0.3333, 0.6667, 0.3662], ["Si", 0.3333, 0.1667, 0.3662], ["Si", 0.5, 0.5, 0.3662], ["Si", 0.6667, 0.8333, 0.3662], ["Si", 0.5, 1.0, 0.3662], ["Si", 0.6667, 0.3333, 0.3662], ["Si", 0.8333, 0.6667, 0.3662], ["Si", 0.8333, 0.1667, 0.3662], ["C", 0.1667, 0.6667, 0.3528], ["C", 0.3333, 0.0, 0.3528], ["C", 0.1667, 0.1667, 0.3528], ["C", 0.3333, 0.5, 0.3528], ["C", 0.5, 0.8333, 0.3528], ["C", 0.5, 0.3333, 0.3528], ["C", 0.6667, 0.6667, 0.3528], ["C", 0.8333, 0.0, 0.3528], ["C", 0.6667, 0.1667, 0.3528], ["C", 0.8333, 0.5, 0.3528], ["C", 0.0, 0.8333, 0.3528], ["C", 0.0, 0.3333, 0.3528], ["H", 0.1667, 0.6667, 0.3302], ["H", 0.3333, 0.0, 0.3302], ["H", 0.1667, 0.1667, 0.3302], ["H", 0.3333, 0.5, 0.3302], ["H", 0.5, 0.8333, 0.3302], ["H", 0.5, 0.3333, 0.3302], ["H", 0.6667, 0.6667, 0.3302], ["H", 0.8333, 0.0, 0.3302], ["H", 0.6667, 0.1667, 0.3302], ["H", 0.8333, 0.5, 0.3302], ["H", 0.0, 0.8333, 0.3302], ["H", 0.0, 0.3333, 0.3302], ["Si", 0.0045, 0.5098, 0.9998], ["Si", 0.1684, 0.8391, 0.999], ["Si", 0.0019, 0.0119, 0.999], ["Si", 0.1621, 0.339, 0.9996], ["Si", 0.3349, 0.6785, 0.9992], ["Si", 0.3268, 0.1755, 0.9994], ["Si", 0.5023, 0.5082, 0.0007], ["Si", 0.6632, 0.8367, 0.9982], ["Si", 0.5014, 0.0077, 0.0007], ["Si", 0.6605, 0.3372, 0.001], ["Si", 0.8357, 0.672, 0.9988], ["Si", 0.8299, 0.1783, 0.0006], ["C", 0.1681, 0.6741, 0.0138], ["C", 0.3329, 0.0083, 0.012], ["C", 0.1642, 0.1745, 0.014], ["C", 0.3323, 0.5074, 0.0118], ["C", 0.5011, 0.8398, 0.0135], ["C", 0.4959, 0.3388, 0.014], ["C", 0.6696, 0.6747, 0.0128], ["C", 0.8304, 0.0063, 0.0112], ["C", 0.6638, 0.1728, 0.0147], ["C", 0.8329, 0.5041, 0.0123], ["C", 0.0006, 0.8411, 0.0125], ["C", 0.9993, 0.3409, 0.0139], ["Si", 0.167, 0.6679, 0.0532], ["Si", 0.333, 0.0015, 0.0526], ["Si", 0.1663, 0.1679, 0.0533], ["Si", 0.3328, 0.5012, 0.0526], ["Si", 0.5003, 0.8341, 0.0531], ["Si", 0.499, 0.3338, 0.0534], ["Si", 0.6676, 0.6686, 0.0528], ["Si", 0.8325, 0.0006, 0.0523], ["Si", 0.6662, 0.1675, 0.0538], ["Si", 0.8335, 0.5008, 0.0527], ["Si", 0.0002, 0.8348, 0.0525], ["Si", 0.0001, 0.3347, 0.0533], ["C", 0.1667, 0.5, 0.0664], ["C", 0.3333, 0.8333, 0.0664], ["C", 0.1667, 1.0, 0.0664], ["C", 0.3333, 0.3333, 0.0664], ["C", 0.5, 0.6667, 0.0664], ["C", 0.5, 0.1667, 0.0664], ["C", 0.6667, 0.5, 0.0664], ["C", 0.8333, 0.8333, 0.0664], ["C", 0.6667, 1.0, 0.0664], ["C", 0.8333, 0.3333, 0.0664], ["C", 0.0, 0.6667, 0.0664], ["C", 0.0, 0.1667, 0.0664], ["Si", 0.1667, 0.5, 0.1064], ["Si", 0.3333, 0.8333, 0.1064], ["Si", 0.1667, 1.0, 0.1064], ["Si", 0.3333, 0.3333, 0.1064], ["Si", 0.5, 0.6667, 0.1064], ["Si", 0.5, 0.1667, 0.1064], ["Si", 0.6667, 0.5, 0.1064], ["Si", 0.8333, 0.8333, 0.1064], ["Si", 0.6667, 1.0, 0.1064], ["Si", 0.8333, 0.3333, 0.1064], ["Si", 0.0, 0.6667, 0.1064], ["Si", 0.0, 0.1667, 0.1064], ["C", 0.1667, 0.6667, 0.1197], ["C", 0.3333, 0.0, 0.1197], ["C", 0.1667, 0.1667, 0.1197], ["C", 0.3333, 0.5, 0.1197], ["C", 0.5, 0.8333, 0.1197], ["C", 0.5, 0.3333, 0.1197], ["C", 0.6667, 0.6667, 0.1197], ["C", 0.8333, 0.0, 0.1197], ["C", 0.6667, 0.1667, 0.1197], ["C", 0.8333, 0.5, 0.1197], ["C", 0.0, 0.8333, 0.1197], ["C", 0.0, 0.3333, 0.1197], ["Si", 0.1667, 0.6667, 0.1596], ["Si", 0.3333, 0.0, 0.1596], ["Si", 0.1667, 0.1667, 0.1596], ["Si", 0.3333, 0.5, 0.1596], ["Si", 0.5, 0.8333, 0.1596], ["Si", 0.5, 0.3333, 0.1596], ["Si", 0.6667, 0.6667, 0.1596], ["Si", 0.8333, 0.0, 0.1596], ["Si", 0.6667, 0.1667, 0.1596], ["Si", 0.8333, 0.5, 0.1596], ["Si", 0.0, 0.8333, 0.1596], ["Si", 0.0, 0.3333, 0.1596], ["C", 1.0, 0.5, 0.1728], ["C", 0.1667, 0.8333, 0.1728], ["C", 0.0, 0.0, 0.1728], ["C", 0.1667, 0.3333, 0.1728], ["C", 0.3333, 0.6667, 0.1728], ["C", 0.3333, 0.1667, 0.1728], ["C", 0.5, 0.5, 0.1728], ["C", 0.6667, 0.8333, 0.1728], ["C", 0.5, 1.0, 0.1728], ["C", 0.6667, 0.3333, 0.1728], ["C", 0.8333, 0.6667, 0.1728], ["C", 0.8333, 0.1667, 0.1728], ["Si", 1.0, 0.5, 0.2128], ["Si", 0.1667, 0.8333, 0.2128], ["Si", 0.0, 0.0, 0.2128], ["Si", 0.1667, 0.3333, 0.2128], ["Si", 0.3333, 0.6667, 0.2128], ["Si", 0.3333, 0.1667, 0.2128], ["Si", 0.5, 0.5, 0.2128], ["Si", 0.6667, 0.8333, 0.2128], ["Si", 0.5, 1.0, 0.2128], ["Si", 0.6667, 0.3333, 0.2128], ["Si", 0.8333, 0.6667, 0.2128], ["Si", 0.8333, 0.1667, 0.2128], ["C", 0.1667, 0.6667, 0.2261], ["C", 0.3333, 0.0, 0.2261], ["C", 0.1667, 0.1667, 0.2261], ["C", 0.3333, 0.5, 0.2261], ["C", 0.5, 0.8333, 0.2261], ["C", 0.5, 0.3333, 0.2261], ["C", 0.6667, 0.6667, 0.2261], ["C", 0.8333, 0.0, 0.2261], ["C", 0.6667, 0.1667, 0.2261], ["C", 0.8333, 0.5, 0.2261], ["C", 0.0, 0.8333, 0.2261], ["C", 0.0, 0.3333, 0.2261], ["H", 0.1667, 0.6667, 0.2487], ["H", 0.3333, 0.0, 0.2487], ["H", 0.1667, 0.1667, 0.2487], ["H", 0.3333, 0.5, 0.2487], ["H", 0.5, 0.8333, 0.2487], ["H", 0.5, 0.3333, 0.2487], ["H", 0.6667, 0.6667, 0.2487], ["H", 0.8333, 0.0, 0.2487], ["H", 0.6667, 0.1667, 0.2487], ["H", 0.8333, 0.5, 0.2487], ["H", 0.0, 0.8333, 0.2487], ["H", 0.0, 0.3333, 0.2487], ["N", 0.6698, 0.8091, 0.8723], ["N", 0.8526, 0.9294, 0.8242], ["N", 0.9749, 0.4771, 0.6167], ["Si", 0.1887, 0.6206, 0.8815], ["Si", 0.6733, 0.685, 0.6301], ["N", 0.5084, 0.896, 0.912], ["Si", 0.1771, 0.1486, 0.6271], ["N", 0.0, 0.4678, 0.7154], ["N", 0.3258, 0.9645, 0.6659], ["Si", 0.9845, 0.4905, 0.6784], ["N", 0.1495, 0.6397, 0.6639], ["N", 0.5307, 0.5158, 0.6173], ["N", 0.8591, 0.0487, 0.7687], ["N", 0.1508, 0.7766, 0.7124], ["N", 0.8441, 0.7018, 0.8591], ["N", 0.2925, 0.473, 0.6679], ["N", 0.0289, 0.2343, 0.8094], ["Si", 0.1753, 0.821, 0.6765], ["Si", 0.3822, 0.5366, 0.7491], ["Si", 0.6036, 0.9882, 0.8323], ["Si", 0.8856, 0.2021, 0.7868], ["Si", 0.1373, 0.6291, 0.7313], ["N", 0.9162, 0.1675, 0.8667], ["N", 0.3359, 0.0354, 0.8938], ["N", 0.2645, 0.3088, 0.7123], ["N", 0.4432, 0.6818, 0.7733], ["Si", 0.8203, 0.1681, 0.6807], ["N", 0.9796, 0.8169, 0.9132], ["Si", 0.8895, 0.5645, 0.8721], ["Al", 0.1627, 0.8471, 0.8984], ["Si", 0.0265, 0.8041, 0.731], ["Si", 0.4962, 0.8574, 0.9485], ["N", 0.6, 0.0704, 0.8623], ["Si", 0.6775, 0.3599, 0.6829], ["N", 0.788, 0.7627, 0.7718], ["Si", 0.5076, 0.0464, 0.8962], ["Si", 0.991, 0.346, 0.9513], ["Si", 0.7325, 0.007, 0.7392], ["Si", 0.3485, 0.6472, 0.6544], ["Si", 0.3558, 0.9962, 0.6323], ["Si", 0.506, 0.498, 0.9008], ["N", 0.4811, 0.3458, 0.9166], ["Si", 0.0002, 0.8284, 0.6295], ["Si", 0.0538, 0.279, 0.8927], ["Si", 0.7332, 0.6105, 0.7935], ["Si", 0.7152, 0.7182, 0.7367], ["N", 0.8544, 0.5176, 0.9081], ["Si", 0.6585, 0.1814, 0.9514], ["N", 0.4915, 0.9903, 0.6159], ["N", 0.6279, 0.8131, 0.9609], ["N", 0.1532, 0.4423, 0.8751], ["N", 0.0753, 0.6806, 0.8631], ["Al", 0.0203, 0.8642, 0.9517], ["N", 0.4079, 0.4205, 0.8712], ["N", 0.3267, 0.9045, 0.7755], ["Al", 0.8152, 0.7886, 0.8925], ["Si", 0.1281, 0.6349, 0.6267], ["N", 0.7575, 0.0031, 0.668], ["N", 0.0252, 0.0267, 0.9628], ["N", 0.0602, 0.8914, 0.804], ["Si", 0.9128, 0.922, 0.7874], ["Si", 0.1515, 0.8685, 0.7764], ["N", 0.6871, 0.8498, 0.7204], ["N", 0.2808, 0.3711, 0.7667], ["N", 0.3399, 0.1534, 0.6168], ["N", 0.6651, 0.3331, 0.6147], ["N", 0.6917, 0.6368, 0.9166], ["N", 0.6568, 0.8228, 0.615], ["N", 0.3654, 0.6877, 0.8681], ["Si", 0.4732, 0.6608, 0.8081], ["Si", 0.1424, 0.3292, 0.6507], ["N", 0.873, 0.5878, 0.8096], ["N", 0.0342, 0.5171, 0.963], ["N", 0.8178, 0.3742, 0.8667], ["N", 0.1549, 0.2942, 0.6157], ["N", 0.319, 0.2063, 0.9629], ["Si", 0.4884, 0.3397, 0.9517], ["N", 0.5209, 0.5063, 0.9647], ["N", 0.4619, 0.6225, 0.9158], ["Al", 0.2121, 0.3694, 0.8002], ["N", 0.8393, 0.5153, 0.6734], ["N", 0.0455, 0.6686, 0.7605], ["N", 0.7292, 0.2479, 0.6649], ["N", 0.0051, 0.3264, 0.672], ["N", 0.854, 0.6873, 0.9629], ["Si", 0.8389, 0.3296, 0.7311], ["N", 0.4395, 0.2251, 0.7492], ["Si", 0.6536, 0.8315, 0.6816], ["N", 0.8249, 0.2166, 0.9651], ["N", 0.1108, 0.9627, 0.7506], ["Si", 0.8121, 0.3423, 0.9039], ["Si", 0.588, 0.3957, 0.7431], ["Si", 0.9205, 0.1067, 0.8335], ["Al", 0.3268, 0.2176, 0.8951], ["Si", 0.3198, 0.5064, 0.8586], ["N", 0.8101, 0.1656, 0.7181], ["N", 0.507, 0.8444, 0.8133], ["N", 0.6926, 0.3519, 0.7201], ["N", 0.1915, 0.2002, 0.6611], ["N", 0.5286, 0.0157, 0.9642], ["N", 0.3396, 0.7117, 0.9629], ["N", 0.5105, 0.3422, 0.6716], ["N", 0.0329, 0.9918, 0.6154], ["Si", 0.1762, 0.6823, 0.949], ["Si", 0.1553, 0.1866, 0.9476], ["N", 0.6995, 0.7103, 0.6663], ["N", 0.6234, 0.6425, 0.8175], ["N", 0.9552, 0.3211, 0.9158], ["Si", 0.7833, 0.2121, 0.8555], ["N", 0.8355, 0.697, 0.6158], ["Si", 0.7338, 0.7649, 0.8425], ["Si", 0.5054, 0.7603, 0.8914], ["Si", 0.7933, 0.3047, 0.6293], ["N", 0.4906, 0.7875, 0.6671], ["N", 0.7079, 0.4732, 0.7707], ["N", 0.5511, 0.5446, 0.7375], ["N", 0.1468, 0.8067, 0.6152], ["Al", 0.8478, 0.6906, 0.6801], ["Al", 0.9991, 0.7436, 0.8312], ["Si", 0.8435, 0.6373, 0.9293], ["N", 0.6263, 0.3133, 0.9648], ["N", 0.8809, 0.3452, 0.7686], ["Al", 0.2643, 0.2166, 0.7445], ["N", 0.1295, 0.3193, 0.963], ["N", 0.3218, 0.5192, 0.8226], ["N", 0.2674, 0.578, 0.7294], ["N", 0.766, 0.1384, 0.8204], ["Al", 0.4519, 0.0652, 0.7531], ["N", 0.5805, 0.9963, 0.756], ["Al", 0.1803, 0.4208, 0.7045], ["Si", 0.3429, 0.3231, 0.6803], ["Si", 0.8863, 0.5142, 0.7781], ["N", 0.8571, 0.7213, 0.7189], ["Al", 0.5189, 0.3474, 0.6313], ["N", 0.2917, 0.6449, 0.6189], ["Al", 0.6502, 0.9742, 0.6339], ["Si", 0.4579, 0.8519, 0.7767], ["N", 0.0226, 0.8204, 0.6646], ["N", 0.1825, 0.6951, 0.9131], ["Si", 0.5832, 0.6551, 0.9435], ["N", 0.6528, 0.1932, 0.9148], ["N", 0.162, 0.8254, 0.9627], ["N", 0.8042, 0.1613, 0.6161], ["N", 0.1504, 0.2037, 0.9098]]}, "structure_after_r2scan": {"lattice_angstrom": [[9.228, 5.328, 0.0], [-9.228, 5.328, 0.0], [0.0, 0.0, 47.337]], "sites_fractional": [["Si", 0.9903, 0.4872, 0.5791], ["Si", 0.163, 0.8246, 0.5773], ["Si", 0.0014, 0.994, 0.5788], ["Si", 0.1635, 0.3268, 0.5794], ["Si", 0.3323, 0.6609, 0.5815], ["Si", 0.3367, 0.1606, 0.5777], ["Si", 0.5042, 0.5006, 0.5807], ["Si", 0.6647, 0.8276, 0.5792], ["Si", 0.5002, 0.9952, 0.5795], ["Si", 0.6658, 0.329, 0.5785], ["Si", 0.8316, 0.6651, 0.579], ["Si", 0.8282, 0.1594, 0.5801], ["C", 0.1638, 0.6575, 0.5666], ["C", 0.3316, 0.9929, 0.5656], ["C", 0.1683, 0.1627, 0.5657], ["C", 0.3331, 0.4962, 0.5676], ["C", 0.4972, 0.8279, 0.5662], ["C", 0.4991, 0.3308, 0.5661], ["C", 0.6659, 0.6632, 0.5651], ["C", 0.834, 0.996, 0.5666], ["C", 0.6644, 0.162, 0.565], ["C", 0.8313, 0.4975, 0.5656], ["C", 0.9993, 0.8284, 0.5648], ["C", 0.9972, 0.3262, 0.566], ["Si", 0.1661, 0.6644, 0.526], ["Si", 0.3333, 0.9988, 0.5256], ["Si", 0.1669, 0.1661, 0.5257], ["Si", 0.3338, 0.5, 0.5267], ["Si", 0.4991, 0.832, 0.5263], ["Si", 0.4999, 0.3333, 0.5259], ["Si", 0.6664, 0.6659, 0.5258], ["Si", 0.8335, 0.9996, 0.5263], ["Si", 0.6662, 0.1655, 0.5258], ["Si", 0.833, 0.4998, 0.5258], ["Si", 0.9994, 0.8323, 0.5254], ["Si", 0.9992, 0.3319, 0.526], ["C", 0.1667, 0.5, 0.5125], ["C", 0.3333, 0.8333, 0.5125], ["C", 0.1667, 1.0, 0.5125], ["C", 0.3333, 0.3333, 0.5125], ["C", 0.5, 0.6667, 0.5125], ["C", 0.5, 0.1667, 0.5125], ["C", 0.6667, 0.5, 0.5125], ["C", 0.8333, 0.8333, 0.5125], ["C", 0.6667, 1.0, 0.5125], ["C", 0.8333, 0.3333, 0.5125], ["C", 0.0, 0.6667, 0.5125], ["C", 0.0, 0.1667, 0.5125], ["Si", 0.1667, 0.5, 0.4725], ["Si", 0.3333, 0.8333, 0.4725], ["Si", 0.1667, 1.0, 0.4725], ["Si", 0.3333, 0.3333, 0.4725], ["Si", 0.5, 0.6667, 0.4725], ["Si", 0.5, 0.1667, 0.4725], ["Si", 0.6667, 0.5, 0.4725], ["Si", 0.8333, 0.8333, 0.4725], ["Si", 0.6667, 1.0, 0.4725], ["Si", 0.8333, 0.3333, 0.4725], ["Si", 0.0, 0.6667, 0.4725], ["Si", 0.0, 0.1667, 0.4725], ["C", 0.1667, 0.6667, 0.4592], ["C", 0.3333, 0.0, 0.4592], ["C", 0.1667, 0.1667, 0.4592], ["C", 0.3333, 0.5, 0.4592], ["C", 0.5, 0.8333, 0.4592], ["C", 0.5, 0.3333, 0.4592], ["C", 0.6667, 0.6667, 0.4592], ["C", 0.8333, 0.0, 0.4592], ["C", 0.6667, 0.1667, 0.4592], ["C", 0.8333, 0.5, 0.4592], ["C", 0.0, 0.8333, 0.4592], ["C", 0.0, 0.3333, 0.4592], ["Si", 0.1667, 0.6667, 0.4193], ["Si", 0.3333, 0.0, 0.4193], ["Si", 0.1667, 0.1667, 0.4193], ["Si", 0.3333, 0.5, 0.4193], ["Si", 0.5, 0.8333, 0.4193], ["Si", 0.5, 0.3333, 0.4193], ["Si", 0.6667, 0.6667, 0.4193], ["Si", 0.8333, 0.0, 0.4193], ["Si", 0.6667, 0.1667, 0.4193], ["Si", 0.8333, 0.5, 0.4193], ["Si", 0.0, 0.8333, 0.4193], ["Si", 0.0, 0.3333, 0.4193], ["C", 1.0, 0.5, 0.4062], ["C", 0.1667, 0.8333, 0.4062], ["C", 0.0, 0.0, 0.4062], ["C", 0.1667, 0.3333, 0.4062], ["C", 0.3333, 0.6667, 0.4062], ["C", 0.3333, 0.1667, 0.4062], ["C", 0.5, 0.5, 0.4062], ["C", 0.6667, 0.8333, 0.4062], ["C", 0.5, 1.0, 0.4062], ["C", 0.6667, 0.3333, 0.4062], ["C", 0.8333, 0.6667, 0.4062], ["C", 0.8333, 0.1667, 0.4062], ["Si", 1.0, 0.5, 0.3662], ["Si", 0.1667, 0.8333, 0.3662], ["Si", 0.0, 0.0, 0.3662], ["Si", 0.1667, 0.3333, 0.3662], ["Si", 0.3333, 0.6667, 0.3662], ["Si", 0.3333, 0.1667, 0.3662], ["Si", 0.5, 0.5, 0.3662], ["Si", 0.6667, 0.8333, 0.3662], ["Si", 0.5, 1.0, 0.3662], ["Si", 0.6667, 0.3333, 0.3662], ["Si", 0.8333, 0.6667, 0.3662], ["Si", 0.8333, 0.1667, 0.3662], ["C", 0.1667, 0.6667, 0.3528], ["C", 0.3333, 0.0, 0.3528], ["C", 0.1667, 0.1667, 0.3528], ["C", 0.3333, 0.5, 0.3528], ["C", 0.5, 0.8333, 0.3528], ["C", 0.5, 0.3333, 0.3528], ["C", 0.6667, 0.6667, 0.3528], ["C", 0.8333, 0.0, 0.3528], ["C", 0.6667, 0.1667, 0.3528], ["C", 0.8333, 0.5, 0.3528], ["C", 0.0, 0.8333, 0.3528], ["C", 0.0, 0.3333, 0.3528], ["H", 0.1667, 0.6667, 0.3302], ["H", 0.3333, 0.0, 0.3302], ["H", 0.1667, 0.1667, 0.3302], ["H", 0.3333, 0.5, 0.3302], ["H", 0.5, 0.8333, 0.3302], ["H", 0.5, 0.3333, 0.3302], ["H", 0.6667, 0.6667, 0.3302], ["H", 0.8333, 0.0, 0.3302], ["H", 0.6667, 0.1667, 0.3302], ["H", 0.8333, 0.5, 0.3302], ["H", 0.0, 0.8333, 0.3302], ["H", 0.0, 0.3333, 0.3302], ["Si", 0.0062, 0.5065, 0.9997], ["Si", 0.1704, 0.836, 0.999], ["Si", 0.0038, 0.0088, 0.999], ["Si", 0.164, 0.3359, 0.9997], ["Si", 0.3373, 0.6756, 0.9994], ["Si", 0.3288, 0.1725, 0.9995], ["Si", 0.504, 0.5052, 0.0006], ["Si", 0.6651, 0.8338, 0.9984], ["Si", 0.5035, 0.0048, 0.0006], ["Si", 0.6624, 0.3342, 0.0011], ["Si", 0.8369, 0.6692, 0.9988], ["Si", 0.8322, 0.1758, 0.0007], ["C", 0.1698, 0.6715, 0.0137], ["C", 0.3348, 0.0056, 0.0119], ["C", 0.1658, 0.1717, 0.014], ["C", 0.3342, 0.5047, 0.0117], ["C", 0.5031, 0.8376, 0.0136], ["C", 0.4977, 0.3363, 0.014], ["C", 0.671, 0.672, 0.0128], ["C", 0.8325, 0.0041, 0.011], ["C", 0.6657, 0.1704, 0.0147], ["C", 0.8345, 0.5017, 0.0121], ["C", 0.0022, 0.8384, 0.0124], ["C", 0.0013, 0.3386, 0.0139], ["Si", 0.1671, 0.6674, 0.0532], ["Si", 0.3334, 0.001, 0.0526], ["Si", 0.1665, 0.1674, 0.0533], ["Si", 0.333, 0.5006, 0.0526], ["Si", 0.5006, 0.8338, 0.0532], ["Si", 0.4991, 0.3334, 0.0535], ["Si", 0.6679, 0.6681, 0.0529], ["Si", 0.8328, 0.0002, 0.0524], ["Si", 0.6663, 0.1671, 0.0538], ["Si", 0.8337, 0.5002, 0.0528], ["Si", 0.0004, 0.8343, 0.0526], ["Si", 0.0003, 0.3343, 0.0534], ["C", 0.1667, 0.5, 0.0664], ["C", 0.3333, 0.8333, 0.0664], ["C", 0.1667, 1.0, 0.0664], ["C", 0.3333, 0.3333, 0.0664], ["C", 0.5, 0.6667, 0.0664], ["C", 0.5, 0.1667, 0.0664], ["C", 0.6667, 0.5, 0.0664], ["C", 0.8333, 0.8333, 0.0664], ["C", 0.6667, 1.0, 0.0664], ["C", 0.8333, 0.3333, 0.0664], ["C", 0.0, 0.6667, 0.0664], ["C", 0.0, 0.1667, 0.0664], ["Si", 0.1667, 0.5, 0.1064], ["Si", 0.3333, 0.8333, 0.1064], ["Si", 0.1667, 1.0, 0.1064], ["Si", 0.3333, 0.3333, 0.1064], ["Si", 0.5, 0.6667, 0.1064], ["Si", 0.5, 0.1667, 0.1064], ["Si", 0.6667, 0.5, 0.1064], ["Si", 0.8333, 0.8333, 0.1064], ["Si", 0.6667, 1.0, 0.1064], ["Si", 0.8333, 0.3333, 0.1064], ["Si", 0.0, 0.6667, 0.1064], ["Si", 0.0, 0.1667, 0.1064], ["C", 0.1667, 0.6667, 0.1197], ["C", 0.3333, 0.0, 0.1197], ["C", 0.1667, 0.1667, 0.1197], ["C", 0.3333, 0.5, 0.1197], ["C", 0.5, 0.8333, 0.1197], ["C", 0.5, 0.3333, 0.1197], ["C", 0.6667, 0.6667, 0.1197], ["C", 0.8333, 0.0, 0.1197], ["C", 0.6667, 0.1667, 0.1197], ["C", 0.8333, 0.5, 0.1197], ["C", 0.0, 0.8333, 0.1197], ["C", 0.0, 0.3333, 0.1197], ["Si", 0.1667, 0.6667, 0.1596], ["Si", 0.3333, 0.0, 0.1596], ["Si", 0.1667, 0.1667, 0.1596], ["Si", 0.3333, 0.5, 0.1596], ["Si", 0.5, 0.8333, 0.1596], ["Si", 0.5, 0.3333, 0.1596], ["Si", 0.6667, 0.6667, 0.1596], ["Si", 0.8333, 0.0, 0.1596], ["Si", 0.6667, 0.1667, 0.1596], ["Si", 0.8333, 0.5, 0.1596], ["Si", 0.0, 0.8333, 0.1596], ["Si", 0.0, 0.3333, 0.1596], ["C", 1.0, 0.5, 0.1728], ["C", 0.1667, 0.8333, 0.1728], ["C", 0.0, 0.0, 0.1728], ["C", 0.1667, 0.3333, 0.1728], ["C", 0.3333, 0.6667, 0.1728], ["C", 0.3333, 0.1667, 0.1728], ["C", 0.5, 0.5, 0.1728], ["C", 0.6667, 0.8333, 0.1728], ["C", 0.5, 1.0, 0.1728], ["C", 0.6667, 0.3333, 0.1728], ["C", 0.8333, 0.6667, 0.1728], ["C", 0.8333, 0.1667, 0.1728], ["Si", 1.0, 0.5, 0.2128], ["Si", 0.1667, 0.8333, 0.2128], ["Si", 0.0, 0.0, 0.2128], ["Si", 0.1667, 0.3333, 0.2128], ["Si", 0.3333, 0.6667, 0.2128], ["Si", 0.3333, 0.1667, 0.2128], ["Si", 0.5, 0.5, 0.2128], ["Si", 0.6667, 0.8333, 0.2128], ["Si", 0.5, 1.0, 0.2128], ["Si", 0.6667, 0.3333, 0.2128], ["Si", 0.8333, 0.6667, 0.2128], ["Si", 0.8333, 0.1667, 0.2128], ["C", 0.1667, 0.6667, 0.2261], ["C", 0.3333, 0.0, 0.2261], ["C", 0.1667, 0.1667, 0.2261], ["C", 0.3333, 0.5, 0.2261], ["C", 0.5, 0.8333, 0.2261], ["C", 0.5, 0.3333, 0.2261], ["C", 0.6667, 0.6667, 0.2261], ["C", 0.8333, 0.0, 0.2261], ["C", 0.6667, 0.1667, 0.2261], ["C", 0.8333, 0.5, 0.2261], ["C", 0.0, 0.8333, 0.2261], ["C", 0.0, 0.3333, 0.2261], ["H", 0.1667, 0.6667, 0.2487], ["H", 0.3333, 0.0, 0.2487], ["H", 0.1667, 0.1667, 0.2487], ["H", 0.3333, 0.5, 0.2487], ["H", 0.5, 0.8333, 0.2487], ["H", 0.5, 0.3333, 0.2487], ["H", 0.6667, 0.6667, 0.2487], ["H", 0.8333, 0.0, 0.2487], ["H", 0.6667, 0.1667, 0.2487], ["H", 0.8333, 0.5, 0.2487], ["H", 0.0, 0.8333, 0.2487], ["H", 0.0, 0.3333, 0.2487], ["N", 0.68, 0.805, 0.8716], ["N", 0.87, 0.9224, 0.8234], ["N", 0.9777, 0.4762, 0.6166], ["Si", 0.1974, 0.6145, 0.8819], ["Si", 0.6742, 0.6808, 0.6297], ["N", 0.5158, 0.8909, 0.9119], ["Si", 0.1811, 0.147, 0.6265], ["N", 0.0104, 0.4617, 0.7145], ["N", 0.3237, 0.962, 0.6656], ["Si", 0.9893, 0.485, 0.6775], ["N", 0.1523, 0.6377, 0.6637], ["N", 0.5328, 0.5114, 0.6171], ["N", 0.8708, 0.0417, 0.7673], ["N", 0.1513, 0.7717, 0.7127], ["N", 0.8515, 0.6923, 0.859], ["N", 0.2962, 0.4724, 0.6674], ["N", 0.0387, 0.2264, 0.8088], ["Si", 0.1753, 0.8179, 0.6766], ["Si", 0.3925, 0.5371, 0.7487], ["Si", 0.6098, 0.9819, 0.8324], ["Si", 0.8955, 0.191, 0.786], ["Si", 0.145, 0.6244, 0.7308], ["N", 0.9275, 0.1619, 0.866], ["N", 0.3429, 0.0294, 0.8937], ["N", 0.2722, 0.3106, 0.7116], ["N", 0.455, 0.6792, 0.7729], ["Si", 0.8257, 0.1621, 0.6797], ["N", 0.9849, 0.8087, 0.9131], ["Si", 0.8969, 0.5567, 0.8725], ["Al", 0.1698, 0.8414, 0.8991], ["Si", 0.0192, 0.782, 0.7323], ["Si", 0.501, 0.8523, 0.9485], ["N", 0.6088, 0.0658, 0.8623], ["Si", 0.6816, 0.3523, 0.6827], ["N", 0.7961, 0.751, 0.7714], ["Si", 0.5156, 0.0415, 0.8963], ["Si", 0.9954, 0.3413, 0.9512], ["Si", 0.7437, 0.0021, 0.7386], ["Si", 0.3514, 0.6462, 0.6539], ["Si", 0.3538, 0.991, 0.6319], ["Si", 0.5136, 0.493, 0.9008], ["N", 0.4876, 0.3408, 0.9166], ["Si", 0.0022, 0.8268, 0.6292], ["Si", 0.0611, 0.2731, 0.8926], ["Si", 0.74, 0.6021, 0.7936], ["Si", 0.7199, 0.7099, 0.7366], ["N", 0.8604, 0.5106, 0.9082], ["Si", 0.6624, 0.1767, 0.9516], ["N", 0.4913, 0.9864, 0.616], ["N", 0.6321, 0.8083, 0.9609], ["N", 0.1622, 0.4369, 0.8752], ["N", 0.0822, 0.6706, 0.8635], ["Al", 0.0227, 0.8585, 0.9517], ["N", 0.4168, 0.4167, 0.8711], ["N", 0.3342, 0.8962, 0.7732], ["Al", 0.8229, 0.7821, 0.8921], ["Si", 0.1309, 0.634, 0.6263], ["N", 0.7615, 0.9968, 0.6675], ["N", 0.0293, 0.0214, 0.9626], ["N", 0.0759, 0.8773, 0.8056], ["Si", 0.9396, 0.912, 0.7836], ["Si", 0.1579, 0.852, 0.7772], ["N", 0.6944, 0.8431, 0.7201], ["N", 0.2898, 0.3745, 0.7668], ["N", 0.3434, 0.1516, 0.6166], ["N", 0.6682, 0.3303, 0.6146], ["N", 0.6976, 0.6303, 0.9161], ["N", 0.6562, 0.818, 0.6148], ["N", 0.3737, 0.683, 0.8681], ["Si", 0.4834, 0.6573, 0.8079], ["Si", 0.1477, 0.3284, 0.65], ["N", 0.8796, 0.5778, 0.8097], ["N", 0.0388, 0.5125, 0.9629], ["N", 0.8264, 0.3669, 0.8667], ["N", 0.1587, 0.2924, 0.6153], ["N", 0.3228, 0.2032, 0.9628], ["Si", 0.4923, 0.3355, 0.9518], ["N", 0.5259, 0.5024, 0.9646], ["N", 0.4703, 0.6187, 0.9156], ["Al", 0.219, 0.3675, 0.8002], ["N", 0.8429, 0.5075, 0.6732], ["N", 0.0485, 0.6557, 0.7602], ["N", 0.731, 0.24, 0.6647], ["N", 0.0077, 0.3224, 0.6707], ["N", 0.8562, 0.6829, 0.9627], ["Si", 0.8483, 0.3224, 0.7306], ["N", 0.4453, 0.2189, 0.7487], ["Si", 0.6569, 0.8257, 0.6813], ["N", 0.8289, 0.2142, 0.965], ["N", 0.0866, 0.9347, 0.7542], ["Si", 0.8186, 0.3355, 0.904], ["Si", 0.5969, 0.3895, 0.743], ["Si", 0.9294, 0.0965, 0.8329], ["Al", 0.3335, 0.2105, 0.8956], ["Si", 0.3287, 0.5026, 0.8586], ["N", 0.8194, 0.1599, 0.7173], ["N", 0.5141, 0.8395, 0.8127], ["N", 0.7005, 0.3446, 0.7201], ["N", 0.1987, 0.2009, 0.6605], ["N", 0.5332, 0.0107, 0.9641], ["N", 0.344, 0.7086, 0.963], ["N", 0.5158, 0.3382, 0.6714], ["N", 0.0366, 0.9905, 0.6152], ["Si", 0.1809, 0.6775, 0.9493], ["Si", 0.1594, 0.1818, 0.9478], ["N", 0.6999, 0.7031, 0.666], ["N", 0.6324, 0.6375, 0.8174], ["N", 0.9618, 0.3147, 0.9156], ["Si", 0.7938, 0.2055, 0.8551], ["N", 0.838, 0.6961, 0.6155], ["Si", 0.7475, 0.7621, 0.8418], ["Si", 0.5148, 0.7564, 0.8912], ["Si", 0.7955, 0.3006, 0.629], ["N", 0.4943, 0.7858, 0.6669], ["N", 0.7119, 0.461, 0.7713], ["N", 0.5577, 0.5374, 0.7377], ["N", 0.1514, 0.8074, 0.6152], ["Al", 0.8479, 0.6816, 0.6794], ["Al", 0.0081, 0.7317, 0.8319], ["Si", 0.848, 0.6302, 0.9295], ["N", 0.6287, 0.3076, 0.9648], ["N", 0.8892, 0.336, 0.7683], ["Al", 0.2835, 0.2331, 0.7441], ["N", 0.1325, 0.3138, 0.963], ["N", 0.3316, 0.516, 0.8225], ["N", 0.2776, 0.5784, 0.7289], ["N", 0.7745, 0.1285, 0.8202], ["Al", 0.4636, 0.0619, 0.7527], ["N", 0.5916, 0.9932, 0.7555], ["Al", 0.1859, 0.4211, 0.7039], ["Si", 0.349, 0.3216, 0.6797], ["Si", 0.8892, 0.5002, 0.7786], ["N", 0.8553, 0.7045, 0.7183], ["Al", 0.5214, 0.3431, 0.6309], ["N", 0.2945, 0.6443, 0.6187], ["Al", 0.6485, 0.9682, 0.6339], ["Si", 0.4692, 0.848, 0.7761], ["N", 0.0222, 0.8142, 0.6643], ["N", 0.1896, 0.689, 0.9133], ["Si", 0.5908, 0.6515, 0.9435], ["N", 0.659, 0.1876, 0.9148], ["N", 0.1638, 0.8197, 0.9625], ["N", 0.805, 0.1573, 0.6159], ["N", 0.1576, 0.1984, 0.9099]]}, "definitions": "The barrier for holes is the channel's valence edge less the insulator's, and that for electrons is the insulator's conduction edge less the channel's. By our own rule, the glass's valence edge passes over one filled level for every 20 anions, which in oxides usually puts it 0.2 to 0.7 eV under the highest, and with nitrogen can put it further. Its conduction edge passes over up to as many empty levels that are spread over fewer than ten atoms.", "run_times": ["r²SCAN and HSE06 on the channel's crystal (8 atoms): 8 s on 16 vCPUs (Intel Xeon).", "melt, quench and vibrations of the glass with PET-MAD, 6 runs (136 atoms): 3,605 to 3,691 s each on 4 vCPUs (AMD EPYC).", "r²SCAN relaxation of the glass in the DFT code, 5 runs (136 atoms): 85 to 642 s each on 16 vCPUs (AMD EPYC, Intel Xeon).", "levels of the glass in the DFT code, once with HSE06 and twice with dielectric-dependent PBE0, 5 runs (136 atoms): 170 to 253 s each on 16 vCPUs (AMD EPYC).", "r²SCAN relaxation of the glass in the DFT code, with no result: 170 s on 16 vCPUs (AMD EPYC).", "melt and quench of the insulator on the channel with PET-MAD, 10 runs (312 atoms): 1,284 to 2,610 s each on 16 vCPUs (AMD EPYC).", "r²SCAN relaxation of the stack in the DFT code, 10 runs (408 atoms): 209 to 476 s each on 16 vCPUs (AMD EPYC, Intel Xeon)."]}